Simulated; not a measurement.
{"film": "amorphous In–Ge oxide (In:Ge = 5:1)", "defect": "an oxygen vacancy", "series": "Oxygen vacancies in amorphous In–Ge oxide (In:Ge = 5:1), from site to site", "method": "Plane-wave PAW DFT in our DFT code, at the one k-point (¼, ¼, ¼) and at the film's own fixed lattice. r²SCAN found the structures, with the middle of a smooth cutoff at 330 eV in the searches and then at 540 eV. HSE06, DD-PBE0 and HISS are single points at those structures, at 510 eV. DD-PBE0 has 1/ε∞ = 0.26 of exact exchange, by the film's calculated ε∞, and HISS is a double range-separated hybrid. An even number of electrons was relaxed without spin, and then tested for a lower magnetic state in r²SCAN, but in the hybrids only at saddles with a narrow gap. \"HSE06, relaxed\" is no single point, but has each structure converged again in HSE06. At each charge DFT relaxed starting structures about the site, and for a full shell that stayed there a learned potential proposed more. The lowest form at the site was taken, which needn't be the lowest in the cell. Where hops were searched, it then settled, step by step, into any lower minimum that it reaches with its electrons kept, either over less than 0.2 eV or, if that minimum is no hop away, by a way no higher than its lowest hop. Values are for the settled form unless they say otherwise. A vacancy lies at that O site of the perfect film which is left over when all O are matched to those by the least movement, so it can move while trapped electrons stay on some of the same metals. An ionised one often settles at another site, and its main level then includes that move. Annealing, which wasn't done, would let an ionised one find lower sites and the glass close up further about it, and so raise its levels. Where no other start held two electrons, some moved metals or an O by 1 to 3 Å to make room for them, and how fast such a form arises is unknown. A formation energy has the Fermi level at the conduction edge, counts O from ½O₂ and H from ½H₂ at rest, and has Kumagai and Oba's correction for a charge's images. A level (q/q′) is the Fermi level at which those charges tie. Levels are counted from the same method's conduction edge in the perfect cell, with its atoms at rest, so a negative one is in the gap and a positive one in the band. That edge is at Γ, from a 2×2×2 mesh. Electrons that spread over more than a quarter of the atoms are the band's, and give no value. Atoms' shares and charges, lengths and harmonic wavenumbers are r²SCAN's. A free energy adds the ideal gas and three modes for each atom that comes or goes, and no other change in the film's vibrations or edges. To see whether the glass itself had relaxed, each full shell's form was undone, with any missing O put back in the best of up to 25 holes. A form one hop away wasn't, and may include such a gain. It's the end of one of the lowest few hops, and others may end lower. A metal counts as bonded to O and to H within 2.65 and 2.45 Å for In and 2.35 and 2.1 Å for Ge. A bond to O is broken or made if it passes that by 0.15 Å on both sides. Coordinates are in Å from the O, the vacant site, the H or the middle of two H.", "film's_making": "The film is modelled by 6 cubic and periodic cells of 155 atoms, with no surface and no hydrogen of their own. They're fully oxidised (In at +3, Ge at +4), so no cation dopes them, and they have no carriers. A learned potential cooled each from a melt, at 30 K/ps from 1,900 to 700 K, at no pressure. Its cations began mixed at random, and cells so small can't show whether they would separate. 1 more of this film's cells was dropped for beginning to crystallise. r²SCAN relaxed the cells to zero pressure, though a cube keeps a shear stress, mostly of 1 to 2 GPa, and aged them: it put a vacancy (neutral, and +2) or a proton at each O, or a hydride beside each metal atom, relaxed, undid that and relaxed again, and kept forms that were over 0.04 eV lower with no O–O or metal–metal bond. A wider search can still find lower ones. A sputtered or ALD film isn't made so, and its structure may differ.", "known_errors": "A random sample of defects was repeated, across some tens of amorphous oxides of In or Sn with various other cations. At the same structures, 34 r²SCAN levels differed in VASP by 0.03 eV, and 70 formation energies by 0.05 (root mean squares; 2 and 4% of the gap). From each method's conduction edge, 136 levels lay on average 0.53 eV higher in r²SCAN than in the RPA with G₀W₀'s edge, and 0.38 higher in HSE06 (20 and 14% of G₀W₀'s gap). DD-PBE0's and HISS's differed from the RPA's by 2 and 4% of it (root mean squares), though their gaps are 19 and 23% wider. None of those was a one-electron level, or that of a hydroxyl's own search. The following tests are of the same methods in amorphous In–Ga–Zn oxides, and not in this film. At 34 sites r²SCAN's search was repeated with twice the effort and another seed. Of their 60 forms, 49 kept their energy within 0.05 eV. Seven came out lower, by up to 0.4 eV (about 30% of r²SCAN's gap), and four higher, by up to 0.75. Forms in five compositions were relaxed again in cells eight times as large, in r²SCAN at the lower cutoff and with no new search. Some bare vacancies then gave their electrons to the band, and fell by 0.4 to 1.5 eV (30% of r²SCAN's gap or more), so the small cell can hold forms that a film wouldn't. They were all three neutral ones whose filled level lay within 0.3 eV of the conduction edge, three of 13 from there to 0.7, and seven of nine at +1 within 0.6, but none of 13 deeper forms. With electrons kept at the defect, 39 levels moved by 0.05 eV (root mean square; 4% of that gap), and 81 formation energies by 0.06, but 20 others, in which more than five atoms move over 0.5 Å, by 0.18 (15%). Where the ionised vacancy barely stays at its site, how far it settles depends on the search. ", "lab_check": "Nothing that this method gives for defects in this film has been checked against measurements. Against six measured amorphous oxides with Sn or Mg, HSE06's gaps were on average 31% too narrow, and HISS's and DD-PBE0's 12 and 15% off (root mean squares). What follows is of the same method in oxides of In, Ga and Zn alone. We found no measured thermodynamic level or formation energy of this defect in an amorphous film, so those and their trends with composition are unchecked. In crystalline ZnO, each method makes the vacancy deep, with no stable +1 charge, as is observed. Its filled level's depth there was 32% (1.0 eV) less than its absorption peak's energy in HSE06, which misses our bar of 0.8 eV, and 9 to 11% less in DD-PBE0 and HISS. With no bar set, 53 neutral vacancies' filled levels in amorphous InGaZnO₄ were compared with the mean optical depths of states in two sorts of transistor, which were put down to vacancies only by comparison with DFT. On average HSE06's were 17 and 31% too shallow, DD-PBE0's 36 and 13% too deep, and HISS's within 15%. HSE06's gap of amorphous InGaZnO₄ is 21% under measured ones, and DD-PBE0's and HISS's are 8 to 9% over.", "cell": {"atoms": "In50 Ge10 O95", "side_Å": 12.77, "film's_density_g/cm³": 6.45}, "site": "cell 5, site 126 (In3Ge), an O that was chosen at random, apart from its cell's others", "that_O_in_the_perfect_film": {"its_metals_(and_how_many_O_each_has)": "Ge at 1.78 Å (4 O), In at 2.25 Å (6 O), In at 2.37 Å (5 O), In at 2.45 Å (6 O)", "Bader_charge_e": -1.28, "electron's_potential_energy_over_the_mean_at_O_eV": -0.31, "atoms_within_3.5_Å_xyz": "O 0.00 0.00 0.00; Ge 0.46 0.01 1.72; In 1.91 0.69 -0.97; In -0.84 2.21 -0.17; In 0.11 -2.31 -0.81; O 2.19 -0.22 1.40; O 1.85 -1.35 -1.50; O 0.05 1.64 2.26; O -2.36 1.44 0.89; O -2.17 -1.94 -0.14; O 1.20 2.70 -0.41; O 0.13 -1.36 2.68; O -1.10 -1.57 -2.42; O -0.71 2.12 -2.25"}, "cell's_gap_eV": {"r²SCAN": 1.22, "HSE06": 2.17, "DD-PBE0": 2.96, "HISS": 3.09, "HSE06, relaxed": 2.23}, "calculated_static_permittivity_in_the_correction": 15.0, "charges": [{"charge": "+2", "starting_structures": "28, of which 3 went to another place or bonding", "film's_change": {"furthest_move": "Ge by 1.37 Å", "move_over_0.5_Å": "1 Ge, 3 O and 2 In", "bonds_broken": "2 In–O", "bonds_made": "4 In–O and 1 Ge–O"}, "atoms_within_3.5_Å_xyz": "O 2.04 -0.13 1.06; In 1.95 0.69 -1.04; O 1.55 -1.32 -1.51; O -2.07 1.41 0.92; In -0.67 2.66 0.11; In 0.00 -2.61 -0.96; O -2.06 -1.95 -0.18; O 1.35 2.61 -0.41; Ge 1.40 0.21 2.70; O -0.72 2.18 -2.01; O 0.32 1.57 2.62; O -1.18 -1.54 -2.49; O 0.76 -1.36 3.00; O 1.07 -3.24 0.71", "of_which_the_images'_correction_in_r²SCAN_eV": 0.33, "a_lower_form_one_hop_away": {"hop": "the vacancy moves", "barrier_in_r²SCAN_eV": 0.98}}, {"charge": "+1", "starting_structures": "4, of which 2 gave electrons to the conduction band", "trapped_electrons": {"of_the_highest_filled_level": "Ge with 3 O has 34% (and gains 0.64 e)"}, "film's_change": {"furthest_move": "O by 0.64 Å", "move_over_0.5_Å": "2 O and 1 In", "bonds_broken": "1 In–O", "bonds_made": "3 In–O"}, "trapped_electrons'_Kohn–Sham_level_eV": {"r²SCAN": -0.76, "HSE06": -1.39, "DD-PBE0": -2.15, "HISS": -2.13, "HSE06, relaxed": -1.42}, "of_which_the_images'_correction_in_r²SCAN_eV": 0.07}, {"charge": "0", "starting_structures": "36, of which 6 gave electrons to the conduction band", "trapped_electrons": {"in_a_bond_or_lone_pair_whose_level_is_mixed_with_r²SCAN's_highest_valence_state,_or_lies_under_it": "Ge with 3 O (and gains 0.89 e), In with 4 O (and gains 0.28 e)", "closest_of_those_metals": "Ge–In at 2.65 Å, against 3.46 in the perfect film"}, "film's_change": {"furthest_move": "O by 1.45 Å", "move_over_0.5_Å": "11 O and 5 In", "bonds_broken": "6 In–O", "bonds_made": "8 In–O and 1 Ge–O"}, "atoms_within_3.5_Å_xyz": "In -0.25 -1.59 -0.28; Ge 0.17 0.12 1.70; O 1.90 0.13 1.13; O 1.49 -1.16 -1.45; In 2.07 0.82 -1.07; In -0.84 2.49 -0.01; O -0.11 1.84 2.14; O -2.37 1.45 0.84; O 1.21 2.66 -0.45; O -2.44 -1.77 0.03; O -0.78 2.04 -2.09; O -1.23 -1.70 -2.22; O 0.88 -2.87 0.97; O 0.64 -0.91 3.09", "trapped_electrons'_Kohn–Sham_level_eV": {"HSE06": -2.04, "DD-PBE0": -2.79, "HISS": -2.76, "HSE06, relaxed": -2.13}}], "notes": ["In HSE06, DD-PBE0, HISS and relaxed HSE06, the other charge is the stable one after that hop."], "note_on_the_runs": "A run of rough relaxations has up to four, with the time of all and the steps of the longest.", "run_times": ["rough r²SCAN relaxations of a search, in our DFT code, 36 runs (154 to 155 atoms): 59 to 1,358 s each on 4 vCPUs (AMD EPYC, AMD EPYC 9755, Intel Xeon).", "relaxations with a learned potential, and not DFT, 2 runs (154 atoms): 7 s each on one shared H100.", "r²SCAN relaxation and single point, in our DFT code, 6 runs (154 to 155 atoms): 171 to 708 s each on 8 vCPUs (AMD EPYC, AMD EPYC 9755).", "single points in HSE06, DD-PBE0, HISS, with the search for lower states, in our DFT code, 4 runs (154 to 155 atoms): 41 to 158 s each on one H100.", "HSE06 relaxation and single point, in our DFT code, 4 runs (154 to 155 atoms): 21 to 61 s each on one H100.", "the molecule O₂ in each method, in our DFT code (2 atoms): 46 s on one H200.", "r²SCAN force constants by finite differences, in our DFT code (155 atoms): 233 s on 8 vCPUs (AMD EPYC 9755).", "single points in r²SCAN, HSE06, DD-PBE0, HISS, with the search for lower states, in our DFT code (155 atoms): 113 s on one H100.", "single points in HSE06, with the search for lower states, in our DFT code (155 atoms): 34 s on one H100."]}